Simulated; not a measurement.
{"formula": "Ag3NiF7", "space_group": "C2/m", "property": "band gap", "method": {"name": "HSE06, without phonons or spin–orbit coupling", "program": "dft", "known_error": "In our tests on 44 magnetic insulators of 3d metals, HSE06 missed the measured gap, mostly an edge of absorption, by 0.7 eV on average, and was usually too wide."}, "notes": ["Whether the gap is direct is judged in the zone of the magnetic cell, which is 4 times as large as the crystal's primitive cell and folds its bands.", "HSE06 can hold up moments and open a false gap in a compound that is really a metal, as many with one d electron or a mixed valence are.", "The remaining notes are on the crystal's structure and ground state.", "r²SCAN+U can choose the wrong magnetic order, or give one to a crystal that really has none."], "values": {"band_gap_eV": 1.13, "gap_type": "indirect", "least_direct_gap_eV": 1.17, "sizes_of_the_largest_moments_within_atomic_spheres_μB": {"Ni": 1.71, "Ag": 0.58}}, "structure": {"cell": {"a": 7.875, "b": 6.911, "c": 6.232, "beta": 119.62}, "sites": [["Ag", "2a", 0, 0, 0], ["Ag", "4h", 0, 0.3045, 0.5], ["Ni", "2b", 0, 0.5, 0], ["F", "2c", 0, 0, 0.5], ["F", "4i", 0.2868, 0, 0.0803], ["F", "8j", 0.1112, 0.2891, 0.2467]], "relaxed_in": "r²SCAN+U (U = 2.4 eV on Ni)", "starting_structure": "a calculated one from the Alexandria database"}, "ground_state": {"method": "r²SCAN+U", "program": "dft", "energy_above_hull_meV_per_atom": 56, "band_gap_eV": 0.05, "magnetic_order": "antiferromagnetic"}, "run_times": {"this_property": ["HSE06 single point with band energies, 2 runs (44 atoms, 12 k-points, spin-polarised): 2.1 min (bands at 5 k-points) and 2.7 min (bands at 12 k-points) on 32 vCPUs (AMD EPYC)."]}}